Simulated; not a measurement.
{"formula": "CdInSbTe", "space_group": "R3m", "property": "doping limits", "method": {"name": "r²SCAN+rVV10 supercells of the charged native defects, at one k-point, corrected for their size, and set against HSE06's band edges", "program": "VASP 6.6.1, with our DFT code for the band edges and the permittivity, and pydefect 0.10.1 for the correction", "known_error": "Where two crystals' limits differed by 0.75 eV or more, the one with the lower value had reached the higher measured carrier density in 26 of 26 p-type pairs, mostly against three oxides, and 36 of 47 n-type ones, and in wide gaps the limits can be too hopeful by 0.7 eV or more."}, "notes": ["A limit is the Fermi level at which the first of these native defects costs nothing, and says nothing of whether a dopant dissolves or is shallow.", "The remaining notes are on the crystal's structure and ground state.", "The ground state's two gaps alone don't show whether spin–orbit coupling has inverted the bands.", "Without spin–orbit coupling, a narrow gap in r²SCAN+rVV10 of a compound of Sb, Te, Hg or Tl can be too wide as well as too narrow.", "With spin–orbit coupling a gap in r²SCAN+rVV10 is usually too narrow, unless the bands are inverted, so it needn't be nearer the real one than the gap without."], "caution": "Some of these results are doubtful; see the notes after them.", "values": {"host_band_gap_eV": 0.81, "p_type_limit_above_valence_band_eV": 0.03, "n_type_limit_below_conduction_band_eV": -0.24, "growth_for_these_limits": "the best for each doping"}, "structure": {"cell": {"a": 4.605, "c": 22.666}, "sites": [["Cd", "3a", 0, 0, 0], ["In", "3a", 0, 0, 0.4961], ["Sb", "3a", 0, 0, 0.123], ["Te", "3a", 0, 0, 0.6217]], "relaxed_in": "r²SCAN+rVV10", "starting_structure": "a calculated one, made by putting other elements into a structure from the Materials Project or the Crystallography Open Database and relaxing it with the learned potential PET-OMat"}, "ground_state": {"method": "r²SCAN+rVV10", "program": "our DFT code", "energy_above_hull_meV_per_atom": 17, "magnetic_order": "none"}, "notes_on_the_results": {"notes": ["The limits are from vacancies of Cd, In, Sb and Te; interstitial Cd, In, Sb and Te; the antisites Te on Sb, Te on Cd, Te on In, Sb on Cd, Sb on In, Cd on Te, Cd on Sb, In on Te, In on Cd, Sb on Te, Cd on In and In on Sb. Net charges are in brackets, with any spin. With its electrons paired, each is taken at its usual charges, or, if it has none, at growing charges of both signs, up to one that is too great for it, and beyond 4 only as far as its ions' full charges lead. Unpaired electrons are tried where one of those states has a level for them. A listed state needn't be the defect's stable one anywhere in the gap, and at a high charge may include carriers that the host traps beside it. The supercell has 48 atoms, and its images lie 12.2 Å apart. There, at one mean-value k-point, away from Γ, VASP relaxed 119 defect structures with PBEsol, and then, with r²SCAN+rVV10, each defect's best at each charge that it held. A relaxation stops, often at its first step in the second functional, once it is predicted to gain under 4 meV more in the first or 8 meV in the second, and that gain is counted. One that runs out of steps may have up to 50 meV left. The size correction (after Kumagai and Oba) uses a static permittivity of 13.3 to 13.8 by axis. Across a direct gap of only 0.54 eV that permittivity may be too large, and so the correction too small.", "Aligned by the mean electrostatic potential, HSE06's valence-band top lies 0.15 eV below r²SCAN+rVV10's, and its conduction-band bottom 0.15 eV above r²SCAN+rVV10's, whose gap is 0.51 eV with the supercell's settings. These values leave out spin–orbit coupling, which narrows the ground state's gap by 0.23 eV. The chemical potentials are bounded by the crystal's competing phases, calculated in our DFT code with r²SCAN+rVV10 at 0 K. Any lower form of its own formula is ignored. These energies put the crystal 17 meV per atom above its competing phases of other formulas, which is within the functional's error, so it is taken as level with them, which narrows the chemical potentials' range or fixes them.", "p-type limit: 0.03 eV, counted from the valence-band top into the gap. With the Fermi level there, In on Cd (+) costs nothing. By HSE06's edges that is too near the edge to tell whether p-type doping is hindered. This is with chemical potentials, counted from the elements at 0 K, of −0.16 eV for Cd, −0.40 eV for In, 0.00 eV for Sb and −0.87 eV for Te, in equilibrium with elemental Sb, solid CdTe from the Materials Project, solid InSb from the Materials Project and solid CdSb from the Materials Project.", "In that growth, with the Fermi level at the valence-band top, the formation energies, in the order in which the donors would pin it, are −0.03 eV for In on Cd (+), 0.08 eV for Te on Sb (+), 0.47 eV for interstitial Cd (2+), 0.56 eV for Sb on In (2+), 1.69 eV for interstitial In (3+), 1.78 eV for In on Te (3+), 1.21 eV for the Te vacancy (2+), 1.83 eV for interstitial Sb (3+), 1.31 eV for Cd on Te (2+), 1.39 eV for interstitial In (2+, spin 1/2), 2.19 eV for the Sb vacancy (3+), 2.40 eV for Cd on Sb (3+), 0.82 eV for Sb on In (+, spin 1/2), 1.90 eV for In on Te (2+, spin 1/2), 2.11 eV for interstitial Sb (2+, spin 1/2), 2.16 eV for Cd on Sb (2+, spin 1/2), 2.35 eV for Te on In (2+, spin 1/2), 1.20 eV for interstitial Cd (+, spin 1/2), 2.44 eV for the Sb vacancy (2+, spin 1/2), 1.31 eV for interstitial In (+), 1.40 eV for Sb on Cd (+), 3.18 eV for Te on Cd (2+), 1.73 eV for Cd on Te (+, spin 1/2), 1.88 eV for Cd on Sb (+), 1.97 eV for In on Te (+), 2.08 eV for interstitial Sb (+), 2.11 eV for the Sb vacancy (+), 2.23 eV for Te on In (+) and 3.08 eV for Te on Cd (+, spin 1/2). Where a defect costs more at a greater charge, by these energies it never takes that charge with the Fermi level in the gap. In on Cd (+) has 1 Sb at 2.82 Å and 3 Te at 2.87 Å, where Cd had 1 Sb at 2.79 Å and 3 Te at 2.85 Å.", "n-type limit: −0.24 eV, counted from the conduction-band bottom into the gap, and so inside the band. Only with the Fermi level there would Sb on Te (−) cost nothing. By HSE06's edges that is too near the edge to tell whether n-type doping is hindered. This is with chemical potentials, counted from the elements at 0 K, of −0.51 eV for Cd, −0.35 eV for In, −0.05 eV for Sb and −0.53 eV for Te, in equilibrium with solid CdTe from the Materials Project, solid InSb from the Materials Project, solid InTe (structure by analogy) and solid CdIn₂Te₄ from the Materials Project. The limit depends on how stable solid InTe really is, for which only a predicted structure was used.", "In that growth, with the Fermi level at the conduction-band bottom, the formation energies, in the order in which the acceptors would pin it, are 0.24 eV for Sb on Te (−), 0.53 eV for the Cd vacancy (2−), 0.33 eV for Cd on In (−), 1.57 eV for the In vacancy (3−), 2.52 eV for the Sb vacancy (3−), 3.39 eV for the Sb vacancy (4−, spin 1/2), 1.73 eV for the In vacancy (2−, spin 1/2), 1.82 eV for In on Sb (2−), 3.21 eV for the Te vacancy (3−, spin 1/2), 3.42 eV for Cd on Sb (3−), 2.29 eV for the Te vacancy (2−), 2.36 eV for the Sb vacancy (2−, spin 1/2), 3.63 eV for In on Te (3−), 5.04 eV for Cd on Te (4−), 4.37 eV for Cd on Te (3−, spin 1/2), 2.92 eV for In on Te (2−, spin 1/2), 2.95 eV for Cd on Sb (2−, spin 1/2), 1.55 eV for In on Cd (−), 3.35 eV for Cd on Te (2−), 1.82 eV for In on Sb (−, spin 1/2), 1.91 eV for the Sb vacancy (−), 4.19 eV for interstitial Te (2−), 2.31 eV for the Te vacancy (−, spin 1/2), 2.54 eV for In on Te (−), 2.61 eV for Cd on Sb (−), 2.93 eV for Cd on Te (−, spin 1/2), 2.95 eV for interstitial Sb (−) and 3.37 eV for interstitial Te (−, spin 1/2). Where a defect costs more at a greater charge, by these energies it never takes that charge with the Fermi level in the gap. For interstitial Sb (3−) there is only a rough estimate from PBEsol, by which it would pin the Fermi level later. Sb on Te (−) has 3 Cd at 2.75 Å and 1 In at 2.76 Å, where Te had 3 Cd at 2.85 Å and 1 In at 2.85 Å.", "Te on Cd (4+), Te on Cd (3+), Te on In (3+), Sb on Cd (3+), Sb on Cd (2+), Cd on Te (4+), Cd on Te (3+), Cd on Sb (5+), Cd on Sb (4+), In on Te (5+) and In on Te (4+) are left out, since each doesn't hold that charge here, and takes electrons from the valence band or from distant atoms. Whether a defect holds a charge was tested only in PBEsol or r²SCAN, so a state that is left out might be held with the Fermi level between r²SCAN's band edge and HSE06's. The p-type limit lies beyond r²SCAN's own band edge, so such a state could pin the Fermi level sooner. A hole or an electron in a wide orbital that is made of a band's own states is taken to move with that band's edge from r²SCAN to HSE06. The formation energies above include that change, which is 0.31 eV for interstitial In (3+), 0.15 eV for Cd on Sb (2+, spin 1/2) and 0.15 eV for the In vacancy (2−, spin 1/2)."]}, "run_times": {"this_property": ["Our DFT code, r²SCAN single point, 2 runs (4 atoms): 4 s (64 k-points) and 8 s (256 k-points) on 4 vCPUs (Intel Xeon 6975P-C).", "Our DFT code, r²SCAN single point with band energies, 3 runs (4 atoms, 196 k-points): from 5 s (bands at 3 k-points) to 24 s (bands at 98 k-points) on 4 vCPUs, summing to 34 s.", "Our DFT code, HSE06 single point (4 atoms, 108 k-points): 27 s on 16 vCPUs (AMD EPYC).", "Our DFT code, r²SCAN DFPT Γ-point phonons, permittivity and Born charges with their ground state (4 atoms, 256 k-points, further k-points of its own for the field's response): 2.1 min on 4 vCPUs (Intel Xeon 6975P-C).", "pydefect, finite-size charge corrections, 179 runs: 2 to 3 s each on 4 vCPUs (AMD EPYC), summing to 6.2 min.", "Its runs, timed or not, include those on the perfect crystal, and any on an element, but not those behind its hull of competing phases."]}}